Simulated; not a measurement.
{"formula": "PdGeS", "space_group": "Pca2_1", "property": "second-order optical susceptibility", "method": {"name": "r²SCAN perturbation theory to third order, for the electrons at low frequency with the ions held", "program": "The DFT code, with our own scripts for the figures over directions", "known_error": "The error of these figures isn't known, since our tests against measurement counted no such run."}, "notes": ["The response has local fields but no excitons, and keeps r²SCAN's own gap, which is about 0.6 eV on its k-mesh, though a mesh can miss the band edges."], "caution": "Some of these results are doubtful; see the notes after them.", "structure": {"cell": {"a": 5.909, "b": 5.969, "c": 5.872}, "sites": [["Pd", "4a", 0.0041, 0.2496, 0], ["Ge", "4a", 0.1089, 0.367, 0.3905], ["S", "4a", 0.1153, 0.8616, 0.1113]], "relaxed_in": "r²SCAN", "starting_structure": "a calculated one, made by putting other elements into a structure from the Materials Project or the Crystallography Open Database and relaxing it with the learned potential PET-OMat"}, "values": {"powder_d_pm_per_V": null, "largest_d_with_pump_and_harmonic_polarised_alike_pm_per_V": null}, "ground_state": {"method": "r²SCAN", "program": "dft", "energy_above_hull_meV_per_atom": 0, "magnetic_order": "none"}, "notes_on_the_results": {"notes": ["This run failed a check, so its figures are only in these notes, as calculated, and aren't given as values. In r²SCAN the gap is only 0.27 eV, under our limit of 0.3 eV, below which a response of third order may be far off.", "d = χ⁽²⁾/2 in pm/V, with x, y and z along a, b and c: d₃₂ = +140, d₃₃ = −105, d₃₁ = +30.5, and symmetry gives the rest.", "Kurtz and Perry's root mean square over orientations, as for a powder, is 94.7 pm/V. With the pump and its harmonic polarised alike, d reaches 145 pm/V, at θ = 59° from z and φ = 90° from x.", "The electrons' refractive index at low frequency is 4.822 for light polarised along a, 4.517 along b and 4.718 along c. Miller's ratio, the powder's d over the cube of the mean susceptibility of 21.0, is 0.010 pm/V. The run bounds its own numerical error at 0.58 pm/V in an entry of d.", "The remaining notes are on the crystal's structure and ground state.", "In r²SCAN, a gap as narrow as this crystal's is often half the real one, or less."]}, "run_times": {"this_property": ["r²SCAN DFPT Raman tensors and χ⁽²⁾ with their ground state (12 atoms, 4×4×4 k-mesh, 1,210-point k-mesh for the density and further k-points of its own for the field's response): 26 min on 16 vCPUs (AMD EPYC)."]}}